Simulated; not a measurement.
{"formula": "SrIr2In2", "space_group": "P2_1/m", "property": "electric field gradients and quadrupole couplings", "method": {"name": "r²SCAN", "program": "dft", "known_error": "These runs use's own PAW data, which differ from the ground state's."}, "notes": ["The gradients are for atoms at rest. Vzz is the tensor's principal value of largest size. A coupling is the size of eQVzz/h, for the isotope's tabulated quadrupole moment Q (Stone, IAEA, INDC(NDS)-0833, 2021). A site's number counts its element's sites in the structure's order.", "Spin–orbit coupling is left out, which can move the gradients at and beside Ir and In. In our tests it moved some heavy elements' by next to nothing, and Bi's in Bi₂Se₃ by over half.", "At Sr, In1 and In2, a coarser mesh of k-points may change the gradient by up to a quarter, or by 0.04 × 10²¹ V/m² where it is small."], "caution": "The crystal's structure or ground state is in some doubt; see the notes after the results.", "structure": {"cell": {"a": 4.678, "b": 4.403, "c": 11.112, "beta": 95.66}, "sites": [["Sr", "2e", 0.1975, 0.25, 0.251], ["Ir", "2e", 0.2814, 0.25, 0.6337], ["Ir", "2e", 0.8656, 0.25, 0.9981], ["In", "2e", 0.3426, 0.25, 0.8767], ["In", "2e", 0.7513, 0.25, 0.5045]], "relaxed_in": "r²SCAN", "starting_structure": "a calculated one from the Alexandria database"}, "values": {"sites": {"Sr": {"Vzz_1e21_V_per_m2": 2.49, "asymmetry": 0.52, "isotope": "87Sr", "quadrupole_coupling_size_MHz": 18.4, "highest_NQR_line_MHz": 2.99}, "Ir1": {"Vzz_1e21_V_per_m2": -10.3, "asymmetry": 0.24, "Vzz_axis": "towards a neighbouring In", "isotope": "191Ir", "quadrupole_coupling_size_MHz": 204, "highest_NQR_line_MHz": 103}, "Ir2": {"Vzz_1e21_V_per_m2": 4.57, "asymmetry": 0.64, "Vzz_axis": "at 69° to its shortest bond (to Ir)", "isotope": "191Ir", "quadrupole_coupling_size_MHz": 90.1, "highest_NQR_line_MHz": 48.0}, "In1": {"Vzz_1e21_V_per_m2": 10.6, "asymmetry": 0.72, "isotope": "115In", "quadrupole_coupling_size_MHz": 198, "highest_NQR_line_MHz": 31.6}, "In2": {"Vzz_1e21_V_per_m2": 1.73, "asymmetry": 0.12, "isotope": "115In", "quadrupole_coupling_size_MHz": 32.3, "highest_NQR_line_MHz": 5.38}}}, "ground_state": {"method": "r²SCAN", "program": "dft", "energy_above_hull_meV_per_atom": 56, "magnetic_order": "none"}, "notes_on_the_results": {"notes": ["By Löwdin's projections in the DFT code, Ir1's d orbitals hold 8.31 electrons, and dxy + dx²−y² − (dxz + dyz)/2 − dz² is +0.04, with z along the axis of Vzz; Ir2's d orbitals hold 8.09 electrons, and dxy + dx²−y² − (dxz + dyz)/2 − dz² is −0.11, with z along the axis of Vzz. These counts move charge from anions to cations, so they compare only between sites with like neighbours, and to about 0.03 electron. A positive imbalance makes Vzz more positive, but uneven p orbitals, which aren't counted, often outweigh it.", "The gradient at Ir1 and Ir2 is less sure than the known error says.", "The remaining notes are on the crystal's structure and ground state.", "The crystal lies 56 meV per atom above another structure of this formula, one from OQMD in space group I4/mmm."]}, "run_times": {"this_property": ["r²SCAN single point with electric field gradients (10 atoms, 1,848 k-points): 2.0 min on 16 vCPUs (Intel Xeon).", "r²SCAN single point with electric field gradients on a coarser k-mesh as a check (10 atoms, 840 k-points): 2.4 min on 4 vCPUs (Intel Xeon).", "r²SCAN single point (10 atoms, 384 k-points): 18 s on 16 vCPUs (Intel Xeon).", "Together these used 46 vCPU-minutes."]}}